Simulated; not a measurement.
{"formula": "Ti4MnIr3", "space_group": "I4/mmm", "property": "Mössbauer parameters", "of": {"nucleus": "193Ir"}, "method": {"name": "r²SCAN", "program": "dft", "known_error": "These runs use's own PAW data, which differ from the ground state's."}, "notes": ["Spin–orbit coupling is left out, which can move the gradients at and beside Ir. In our tests it moved some heavy elements' by next to nothing, and Bi's in Bi₂Se₃ by over half."], "structure": {"cell": {"a": 4.263, "c": 12.695}, "sites": [["Ti", "8g", 0, 0.5, 0.1203], ["Mn", "2a", 0, 0, 0], ["Ir", "2b", 0, 0, 0.5], ["Ir", "4e", 0, 0, 0.2428]], "relaxed_in": "r²SCAN", "starting_structure": "a calculated one from the Alexandria database"}, "values": {"sites": {"Ir1": {"isomer_shift_mm_per_s": 2.23, "quadrupole_splitting_mm_per_s": 3.32, "Vzz_1e21_V_per_m2": 21.5, "asymmetry": 0, "Vzz_axis": "along c"}, "Ir2": {"isomer_shift_mm_per_s": 1.26, "quadrupole_splitting_mm_per_s": -0.78, "Vzz_1e21_V_per_m2": -5.05, "asymmetry": 0, "Vzz_axis": "along c"}}, "mean_isomer_shift_mm_per_s": 1.58}, "ground_state": {"method": "r²SCAN", "program": "dft", "energy_above_hull_meV_per_atom": 42, "magnetic_order": "none"}, "notes_on_the_results": {"notes": ["The parameters are for atoms at rest. Velocities are for the γ ray of 73 keV. The splitting has the sign of eQVzz, for the ground level's tabulated quadrupole moment Q of +751 mb (Stone, IAEA, INDC(NDS)-0833, 2021). A site's number counts its element's sites in the structure's order.", "By Löwdin's projections in the DFT code, Ir1's d orbitals hold 7.95 electrons, and dxy + dx²−y² − (dxz + dyz)/2 − dz² is −0.07, with z along the axis of Vzz; Ir2's d orbitals hold 8.01 electrons, and dxy + dx²−y² − (dxz + dyz)/2 − dz² is −0.06, with z along the axis of Vzz. These counts move charge from anions to cations, so they compare only between sites with like neighbours, and to about 0.03 electron. A positive imbalance makes Vzz more positive, but uneven p orbitals, which aren't counted, often outweigh it.", "The isomer shift is against Ir metal, from the density at the nucleus by a straight line that is fitted to the measured shifts of 7 sites. So few sites make the known error itself unsure, and five of them are complex ions, which we calculated in salts of our own choice."]}, "run_times": {"this_property": ["r²SCAN single point with electric field gradients (8 atoms, 4,000 k-points): 58 s on 4 vCPUs (Intel Xeon).", "r²SCAN single point with electric field gradients on a coarser k-mesh as a check (8 atoms, 1,728 k-points): 2.2 min on 4 vCPUs (Intel Xeon).", "r²SCAN single point (8 atoms, 800 k-points): 19 s on 4 vCPUs (AMD EPYC).", "Together these used 14 vCPU-minutes."]}}